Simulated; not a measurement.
{"formula": "YTiSbO6", "space_group": "P-31c", "property": "effective masses", "method": {"name": "r²SCAN without spin–orbit coupling or phonons, as the bare bands' conductivity masses, averaged over each edge's carriers at 300 K", "program": "The DFT code and BoltzTraP2 26.3.1", "known_error": "We have no test on bands as narrow as its holes', whose masses depend strongly on the functional, and whose real carriers often hop as small polarons, while in our tests the electrons' masses of 12 semiconductors were 8% off HSE06's."}, "notes": ["A carrier's mass is the harmonic mean over directions.", "The distance to the next band is the least at one k-point, among the states within 0.1 eV of the edge.", "Coordinates of k are in the reciprocal axes of the conventional cell.", "The remaining notes are on the crystal's structure and ground state.", "In a wide-gap oxide of Ti, V, Nb, Ta, Mo or W, the gap in r²SCAN is typically 0 to 15% below the measured edge of absorption, by our tests."], "values": {"electron_mass_mₑ": 1.7, "electron_masses_by_direction_mₑ": {"in the ab plane": 1.2, "along c": 48}, "electron_density_of_states_mass_mₑ": 3.3, "effective_density_of_conduction_states_at_300_K_per_cm3": 1.5e+20, "conduction_bottom_at": "Γ", "distance_to_the_next_conduction_band_eV": 0.0, "hole_mass_mₑ": 4.7, "hole_masses_by_direction_mₑ": {"in the ab plane": 6.7, "along c": 2.9}, "hole_density_of_states_mass_mₑ": 14, "effective_density_of_valence_states_at_300_K_per_cm3": 1.4e+21, "valence_top_at": "near k = (0.33, 0, 0)", "distance_to_the_next_valence_band_eV": 0.0}, "structure": {"cell": {"a": 5.17, "c": 9.718}, "sites": [["Y", "2b", 0, 0, 0], ["Ti", "2c", "1/3", "2/3", 0.25], ["Sb", "2d", "2/3", "1/3", 0.25], ["O", "12i", 0.002, 0.3626, 0.1392]], "relaxed_in": "r²SCAN", "starting_structure": "a calculated one from the Alexandria database"}, "ground_state": {"method": "r²SCAN", "program": "dft", "energy_above_hull_meV_per_atom": 20, "magnetic_order": "none"}, "run_times": {"this_property": ["r²SCAN single point with band energies, 2 runs (18 atoms, 48 k-points): 6 s (bands at 1 k-point) and 13 s (bands at 40 k-points) on 4 vCPUs (AMD EPYC).", "r²SCAN single point with band energies, 4 runs (18 atoms, 48 k-points): from 17 s to 21 s (both of those: bands at 320 k-points) on 16 vCPUs (AMD EPYC), summing to 75 s.", "BoltzTraP2, band interpolation and Boltzmann transport (18 atoms, 9 bands, 525 irreducible k-points): 8 s on 4 vCPUs (Intel Xeon).", "Together these used 22 vCPU-minutes."]}}